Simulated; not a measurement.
{"formula": "RuSb2", "space_group": "Pnnm", "property": "relaxed structure and ground state", "method": {"name": "optB88-vdW", "program": "VASP 6.6.1", "in_general": "The crystal is relaxed with density functional theory in VASP, a plane-wave PAW code, using optB88-vdW, a nonlocal van der Waals functional, with spin. DFT starts from a learned potential's guess (PET-MAD or PET-OMat) where that lies near the starting structure, and from the starting structure too where the guess goes far. A few collinear magnetic orders are tried wherever a moment survives, and the relaxation keeps the starting symmetry unless such an order lowers it. All this is at 0 K, for perfectly ordered crystals, without zero-point energy, spin–orbit coupling or a Hubbard U. VASP gives the energies, forces and stresses, and our own optimiser moves the atoms and the cell, with the stress corrected for the finite cutoff."}, "structure": {"cell": {"a": 6.019, "b": 6.764, "c": 3.243}, "sites": [["Ru", "2a", 0, 0, 0], ["Sb", "4g", 0.1825, 0.358, 0]], "relaxed_in": "optB88-vdW", "starting_structure": "a measured one from the Crystallography Open Database", "before_relaxation": {"space_group": "Pnnm", "cell": {"a": 5.951, "b": 6.674, "c": 3.179}, "sites": [["Ru", "2a", 0, 0, 0], ["Sb", "4g", 0.1812, 0.359, 0]]}}, "values": {"volume_Å3_per_atom": 22.01, "density_g_per_cm3": 8.67, "formation_energy_eV_per_atom": -0.188, "band_gap_eV": 0.06, "least_direct_gap_eV": 0.45, "magnetic_order": "none"}, "measured": ["Measured at an unlisted temperature: a = 5.951 Å, b = 6.674 Å and c = 3.179 Å (Acta Chemica Scandinavica A 31, 253, 1977; COD 9009915). The relaxed volume is 4.6% larger. In the measured cell, the relaxed fractional coordinates put every atom within 0.01 Å of its measured place."], "notes_on_the_results": {"notes": ["Relaxed RuSb₂: space group Pnnm, 6 atoms in the primitive cell, 22.01 Å³ per atom, 8.67 g/cm³", "Neighbours: Ru has 6 Sb (2 at 2.66 and 4 at 2.68 Å) and 2 Ru at 3.24 Å. Sb has 3 Ru (1 at 2.66 and 2 at 2.68 Å) and 1 Sb at 2.92 Å.", "Formation energy: −0.188 eV per atom, from hcp Ru (space group P6_3/mmc) and rhombohedral Sb (space group R-3m).", "Magnetism: no moments. No lower state came from starting with parallel spins.", "Band gap (optB88-vdW): 0.06 eV, indirect, from the zone-boundary point k = (0.5, 0.5, 0.5) to a point near k = (0, 0, 0.28). The least direct gap is 0.45 eV, at a point near k = (0, 0.3, 0.27). Here k is in the reciprocal axes of the conventional cell."]}, "run_times": {"this_calculation": ["VASP, optB88-vdW single point, 5 runs (6 atoms): from 29 s (200 k-points, light settings) to 62 s (192 k-points) on 16 vCPUs, summing to 3.6 min.", "The learned potential PET-OMat, finite-difference Hessian to precondition DFT's relaxation (6 atoms): 8 s on 4 vCPUs (AMD EPYC).", "VASP, optB88-vdW relaxation (6 atoms, 160 k-points, 3 steps): 1.8 min on 16 vCPUs (Intel Xeon).", "VASP, optB88-vdW single point with band energies (6 atoms, 168 k-points, bands at 193 k-points): 2.6 min on 16 vCPUs (Intel Xeon).", "Together these used 2.1 vCPU-hours."]}}